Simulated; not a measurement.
{"formula": "Ca4MgSe5", "space_group": "R-3m", "property": "band gap", "method": {"name": "HSE06, without phonons or spin–orbit coupling, but for the values that name the coupling", "program": "dft", "known_error": "In our tests on 150 semiconductors to which it gave 1 to 4 eV, HSE06 missed the measured gap by 0.3 eV on average, and was up to about 1 eV too narrow in ionic ones."}, "notes": ["The change that spin–orbit coupling makes to the gap is from HSE06 made self-consistent with it.", "In our tests on 16 gaps under 4 eV, HSE06 with the coupling was 0.2 eV narrower than measured on average, and it can be 1 eV narrower in an ionic crystal.", "Coordinates of k are in the reciprocal axes of the conventional cell."], "structure": {"cell": {"a": 4.114, "c": 50.422}, "sites": [["Ca", "6c", 0, 0, 0.2009], ["Ca", "6c", 0, 0, 0.3974], ["Mg", "3a", 0, 0, 0], ["Se", "3b", 0, 0, 0.5], ["Se", "6c", 0, 0, 0.0983], ["Se", "6c", 0, 0, 0.3038]], "relaxed_in": "r²SCAN+rVV10", "starting_structure": "a calculated one from the Alexandria database"}, "values": {"band_gap_eV": 3.0, "gap_type": "indirect", "valence_top_at": "Γ", "conduction_bottom_at": "zone-boundary point k = (0, 0.5, 1)", "least_direct_gap_eV": 3.85, "least_direct_gap_at": "Γ", "band_gap_with_spin_orbit_eV": 2.87, "least_direct_gap_with_spin_orbit_eV": 3.72}, "ground_state": {"method": "r²SCAN+rVV10", "program": "dft", "energy_above_hull_meV_per_atom": 14, "band_gap_eV": 2.49, "magnetic_order": "none"}, "run_times": {"this_property": ["HSE06 single point with band energies (10 atoms, 49 k-points, bands at 3 k-points): 30 s on 16 vCPUs (AMD EPYC).", "r²SCAN+SOC single point with band energies (10 atoms, 25 k-points, with a search for the band edges over many further k-points): 13 s on 16 vCPUs (AMD EPYC).", "HSE06+SOC single point with band energies (10 atoms, 49 k-points, bands at 1 k-point): 2.2 min on 32 vCPUs (AMD EPYC).", "r²SCAN single point, 2 runs (10 atoms): 7 s (49 k-points) and 12 s (196 k-points) on 4 vCPUs (AMD EPYC).", "r²SCAN single point with band energies, 2 runs (10 atoms, 49 k-points): 8 s (bands at 8 k-points) and 13 s (bands at 28 k-points) on 4 vCPUs (AMD EPYC).", "Together these used 85 vCPU-minutes."]}}